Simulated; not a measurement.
{"formula": "CaLaAgSe3", "space_group": "P2_1/m", "property": "effective masses", "method": {"name": "r²SCAN+rVV10 without spin–orbit coupling or phonons, as the bare bands' conductivity masses, averaged over each edge's carriers at 300 K", "program": "The DFT code and BoltzTraP2 26.3.1", "known_error": "In our tests against HSE06 with spin–orbit coupling, r²SCAN's mean masses were 8% off for the electrons of 12 semiconductors and 13% off for the holes of nine, which were mostly too light."}, "notes": ["A carrier's mass is the harmonic mean over directions.", "The distance to the next band is the least at one k-point, among the states within 0.1 eV of the edge.", "Values are capped at 50 mₑ. A heavier mass is only rough, and the interpolation's noise can make it far too light.", "Coordinates of k are in the reciprocal axes of the conventional cell.", "The remaining notes are on the crystal's structure and ground state.", "r²SCAN+rVV10 puts Cu's and Ag's filled d levels too high, so such a compound's gap is typically 0.6 to 1.1 eV too narrow, and can close."], "caution": "The crystal's structure or ground state is in some doubt; see the notes after the results.", "values": {"electron_mass_mₑ": 0.53, "electron_masses_by_direction_mₑ": {"along b": 0.37, "at 2° from a": 0.38, "at 2° from the normal to the ab plane": 3.0}, "electron_density_of_states_mass_mₑ": 0.68, "effective_density_of_conduction_states_at_300_K_per_cm3": 1.4e+19, "conduction_bottom_at": "zone-boundary point k = (0, 0, 0.5)", "distance_to_the_next_conduction_band_eV": 0.41, "hole_mass_mₑ": 0.97, "hole_masses_by_direction_mₑ": {"along b": 0.35, "along a": 5.9, "normal to the ab plane": "over 50"}, "hole_density_of_states_mass_mₑ": 2.9, "effective_density_of_valence_states_at_300_K_per_cm3": 1.3e+20, "valence_top_at": "zone-boundary point k = (0, 0, 0.5)", "distance_to_the_next_valence_band_eV": 0.28}, "structure": {"cell": {"a": 8.486, "b": 4.165, "c": 9.228, "beta": 101.42}, "sites": [["Ag", "2e", 0.0893, 0.25, 0.0773], ["Ca", "2e", 0.1843, 0.25, 0.732], ["La", "2e", 0.6735, 0.25, 0.6779], ["Se", "2e", 0.0833, 0.25, 0.364], ["Se", "2e", 0.5839, 0.25, 0.3421], ["Se", "2e", 0.7493, 0.25, 1.0081]], "relaxed_in": "r²SCAN+rVV10", "starting_structure": "a calculated one from the Open Quantum Materials Database"}, "ground_state": {"method": "r²SCAN+rVV10", "program": "dft", "energy_above_hull_meV_per_atom": 87, "magnetic_order": "none"}, "notes_on_the_results": {"notes": ["Holes, whose edge lies at the zone-boundary point k = (0, 0, 0.5): 0.35 mₑ along b, 5.94 along a and 53 normal to the ab plane, with a harmonic mean of 0.97. Their density-of-states mass, with all bands and valleys, is 2.93 mₑ. At the edge's own wavevector, the next band lies 0.51 eV lower. Among the states within 0.1 eV of the edge, that vertical distance falls to about 0.28 eV.", "The remaining notes are on the crystal's structure and ground state.", "The crystal's relaxation moved far from the starting structure."]}, "run_times": {"this_property": ["r²SCAN+rVV10 single point with band energies, 6 runs (12 atoms, 36 k-points): from 13 s (bands at 52 k-points) to 23 s (bands at 320 k-points) on 16 vCPUs, summing to 1.8 min.", "BoltzTraP2, band interpolation and Boltzmann transport (12 atoms, 5 bands, 687 irreducible k-points): 23 s on 4 vCPUs (AMD EPYC).", "Together these used 30 vCPU-minutes."]}}